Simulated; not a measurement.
{"formula": "Cs2SiSeS2", "space_group": "C2/m", "property": "Bader charges", "method": {"name": "r²SCAN+rVV10, with Bader's analysis of the density", "program": "our DFT code", "known_error": "In our tests on over 100 crystals, our DFT code's and VASP's mean charges of an element differed by 0.01 e in the median, and by about 0.3 e at most, in perchlorates, where our DFT code's match a calculation with all the electrons."}, "notes": ["A Bader charge is not an oxidation state: in a salt it's usually smaller, and in an alloy it also counts how the atoms share the space.", "Our own script averages the atoms' charges, and gives any maximum of the density on a bond between two like atoms of a non-metal or metalloid to those atoms.", "The remaining notes are on the crystal's structure and ground state.", "The gap in r²SCAN+rVV10 is typically 20 to 30% too narrow, by our tests."], "values": {"mean_charges_e": {"Cs": 0.81, "Si": 2.55, "Se": -1.31, "S": -1.44}, "mean_basin_volumes_Å3": {"Cs": 39.1, "Si": 6.8, "Se": 43.7, "S": 36.3}}, "structure": {"cell": {"a": 13.746, "b": 7.205, "c": 9.963, "beta": 125.11}, "sites": [["Cs", "4i", 0.0735, 0, 0.3559], ["Cs", "4i", 0.2878, 0, 0.1767], ["Si", "4i", 0.3888, 0, 0.8275], ["Se", "4i", 0.3943, 0, 0.6092], ["S", "4g", 0, 0.2756, 0], ["S", "4i", 0.2207, 0, 0.7797]], "relaxed_in": "r²SCAN+rVV10", "starting_structure": "a calculated one, made by putting other elements into a structure from the Materials Project or the Crystallography Open Database and relaxing it with the learned potential PET-OMat"}, "ground_state": {"method": "r²SCAN+rVV10", "program": "our DFT code", "energy_above_hull_meV_per_atom": 0, "magnetic_order": "none"}, "run_times": {"this_property": ["Our DFT code, r²SCAN+rVV10 single point with Bader charges (12 atoms, 100 k-points): 11 s on 16 vCPUs (AMD EPYC)."]}}